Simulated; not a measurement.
{"formula": "CaAgAu2Zn2", "space_group": "P-3m1", "property": "electric field gradients and quadrupole couplings", "method": {"name": "r²SCAN", "program": "dft", "known_error": "These runs use's own PAW data, which differ from the ground state's."}, "notes": ["The gradients are for atoms at rest. Vzz is the tensor's principal value of largest size. A coupling is the size of eQVzz/h, for the isotope's tabulated quadrupole moment Q (Stone, IAEA, INDC(NDS)-0833, 2021).", "Spin–orbit coupling is left out, which can move the gradients at and beside Au. In our tests it moved some heavy elements' by next to nothing, and Bi's in Bi₂Se₃ by over half."], "caution": "Some of these results are doubtful; see the notes after them.", "values": {"sites": {"Ca": {"Vzz_1e21_V_per_m2": -0.91, "asymmetry": 0.0, "isotope": "43Ca", "quadrupole_coupling_size_MHz": 0.901, "highest_NQR_line_MHz": 0.193}, "Ag": {"Vzz_1e21_V_per_m2": 3.12, "asymmetry": 0.0}, "Au": {"Vzz_1e21_V_per_m2": 18.4, "asymmetry": 0.0, "Vzz_axis": "along c (towards a neighbouring Zn)", "isotope": "197Au", "quadrupole_coupling_size_MHz": 243, "highest_NQR_line_MHz": 122}, "Zn": {"Vzz_1e21_V_per_m2": 6.35, "asymmetry": 0.0, "isotope": "67Zn", "quadrupole_coupling_size_MHz": 18.7, "highest_NQR_line_MHz": 5.62}}}, "structure": {"cell": {"a": 4.469, "c": 6.63}, "sites": [["Ca", "1a", 0, 0, 0], ["Ag", "1b", 0, 0, 0.5], ["Au", "2d", "1/3", "2/3", 0.2765], ["Zn", "2d", "1/3", "2/3", 0.6896]], "relaxed_in": "r²SCAN", "starting_structure": "a calculated one from the Alexandria database"}, "ground_state": {"method": "r²SCAN", "program": "dft", "energy_above_hull_meV_per_atom": 8, "magnetic_order": "none"}, "notes_on_the_results": {"notes": ["By Löwdin's projections in the DFT code, Au's d orbitals hold 9.76 electrons, and dxy + dx²−y² − (dxz + dyz)/2 − dz² is −0.03, with z along the axis of Vzz. These counts move charge from anions to cations, so they compare only between sites with like neighbours, and to about 0.03 electron. A positive imbalance makes Vzz more positive, but uneven p orbitals, which aren't counted, often outweigh it.", "The gradient at Au is less sure than the known error says. Those of linear gold(I) were 11 to 38% too small, and those of square-planar gold(III) up to 1.9 mm/s off, most of all where the measured one is near zero.", "At Ca, Ag and Zn, a coarser mesh of k-points may change the gradient by up to a quarter, or by 0.04 × 10²¹ V/m² where it is small."]}, "run_times": {"this_property": ["r²SCAN single point with electric field gradients (6 atoms, 4,212 k-points): 44 s on 4 vCPUs (Intel Xeon).", "r²SCAN single point with electric field gradients on a coarser k-mesh as a check (6 atoms, 1,960 k-points): 21 s on 4 vCPUs (Intel Xeon).", "r²SCAN single point (6 atoms, 972 k-points): 22 s on 4 vCPUs (AMD EPYC).", "Together these used 5.8 vCPU-minutes."]}}